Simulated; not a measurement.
{"formula": "Rb2CaMnCl6", "space_group": "Fm-3m", "property": "effective masses", "method": {"name": "r²SCAN+U+rVV10 without spin–orbit coupling or phonons, as the bare bands' conductivity masses, averaged over each edge's carriers at 300 K", "program": "The DFT code and BoltzTraP2 26.3.1"}, "notes": ["The distance to the next band is the least at one k-point, among the states within 0.1 eV of the edge.", "The masses are averaged over magnetic domains.", "Spin–orbit coupling splits a degenerate valence top, and in our tests on nine cubic crystals made the holes' density-of-states mass 1.8 times lighter.", "The moments are held in their order, which a real crystal may have lost at 300 K. Another order, even of nearly the same energy, can halve or double a heavy mass.", "These masses can depend strongly on the U, and with the same U two codes differed by a quarter in one of our tests. Real carriers in such a crystal may hop as small polarons, which are left out.", "The remaining notes are on the crystal's structure and ground state.", "In our tests on five chlorides and bromides, the gap in r²SCAN with a U was up to 1.5 eV too narrow.", "r²SCAN+U+rVV10 can choose the wrong magnetic order, or give one to a crystal that really has none."], "caution": "Some of these results are doubtful; see the notes after them.", "structure": {"cell": {"a": 10.351}, "sites": [["Rb", "8c", 0.25, 0.25, 0.25], ["Ca", "4a", 0, 0, 0], ["Mn", "4b", 0.5, 0.5, 0.5], ["Cl", "24e", 0.2575, 0, 0]], "relaxed_in": "r²SCAN+U+rVV10 (U = 1.7 eV on Mn)", "starting_structure": "a calculated one from the Alexandria database"}, "values": {"electron_mass_mₑ": 4.3, "electron_density_of_states_mass_mₑ": 6.3, "effective_density_of_conduction_states_at_300_K_per_cm3": 4e+20, "distance_to_the_next_conduction_band_of_its_spin_eV": 0.0, "hole_mass_mₑ": 12, "hole_density_of_states_mass_mₑ": 17, "effective_density_of_valence_states_at_300_K_per_cm3": 1.8e+21, "distance_to_the_next_valence_band_of_its_spin_eV": 0.0}, "ground_state": {"method": "r²SCAN+U+rVV10", "program": "dft", "energy_above_hull_meV_per_atom": 10, "magnetic_order": "antiferromagnetic"}, "notes_on_the_results": {"notes": ["Two bands of one spin meet at the valence top, to within 5 meV.", "The magnetic cell is twice as large as the crystal's primitive cell. That folds the bands, so the next band can be the same one, brought from another wavevector.", "The remaining notes are on the crystal's structure and ground state.", "The spins lie 7.3 Å or more apart and hardly couple, so they would be paramagnetic at all but the lowest temperatures."], "on_the_method": {"known_error": "We have no test on magnets or on bands as narrow as its electrons' and holes', whose masses depend strongly on the functional and the U, and whose real carriers often hop as small polarons."}}, "run_times": {"this_property": ["r²SCAN+U+rVV10 single point with band energies, 5 runs (20 atoms, 108 k-points, spin-polarised): from 21 s (bands at 16 k-points) to 2.5 min (bands at 320 k-points) on 16 vCPUs (Intel Xeon), summing to 6.3 min.", "BoltzTraP2, band interpolation and Boltzmann transport (20 atoms, 12 bands, 278 irreducible k-points): 5 s on 4 vCPUs (Intel Xeon).", "Together these used 1.7 vCPU-hours."]}}